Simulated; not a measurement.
{"formula": "CaF2", "space_group": "Fm-3m", "property": "point defect", "of": {"defect": "interstitial F"}, "method": {"name": "r²SCAN supercell at one k-point, searched from several starting structures in PBEsol, relaxed in VASP, given its energies by single points in our DFT code, corrected for its size, and set against HSE06's band edges, with VASP's changes of energy in a larger supercell of 117 atoms", "program": "VASP 6.6.1 for the supercells' structures, with our DFT code for their energies, our DFT code for the band edges and the permittivity, and pydefect 0.10.1 for the correction", "known_error": "This sort of defect wasn't checked systematically, but donors' levels deeper than 0.1 eV were 0.4 eV from measured ones on average, and anion vacancies' 0.6 eV; formation energies were 0.5 eV off for Schottky and Frenkel pairs, nearly all in halides, and a like calculation of neutral oxygen vacancies was 0.8 eV off; those tests had no larger supercell. All those tests but the oxygen vacancies' had VASP's energies for the supercells, and not our DFT code's. The cells weren't relaxed again in our DFT code, which would usually change the energies only slightly. A capture's relaxation and emission peak are more sensitive to that."}, "notes": ["Charges from +1 to −1 were calculated, in a supercell of 60 atoms whose images lie 10.2 Å apart. There, at one mean-value k-point, away from Γ, VASP relaxed eight defect structures with PBEsol, and then, with r²SCAN, the best at each charge that the defect held. A relaxation stops, often at its first step in the second functional, once it is predicted to gain under 4 meV more in the first or 8 meV in the second, and that gain is counted. One that runs out of steps may have up to 50 meV left. The size correction (after Kumagai and Oba) uses a static permittivity of 7.2.", "The remaining notes are on the crystal's structure and ground state.", "The gap of a halide in r²SCAN is typically 25 to 35% too narrow, by our tests."], "caution": "The crystal's structure or ground state is in some doubt; see the notes after the results.", "structure": {"cell": {"a": 5.44}, "sites": [["Ca", "4a", 0, 0, 0], ["F", "8c", 0.25, 0.25, 0.25]], "relaxed_in": "r²SCAN", "starting_structure": "a measured one from the Crystallography Open Database"}, "values": {"host_band_gap_eV": 9.45, "stable_charges": [1, 0, -1], "transition_levels": [{"charges": "+1/0", "above_valence_band_eV": 0.89, "below_conduction_band_eV": 8.56}, {"charges": "0/-1", "above_valence_band_eV": 2.03, "below_conduction_band_eV": 7.42}], "formation_energy_with_fermi_level_at_valence_band_top_eV": {"+1": 1.09, "0": 1.98, "-1": 4.01}, "formation_energy_with_fermi_level_in_mid_gap_eV": -0.72, "growth_for_these_energies": {"favours_the_defect": "most", "chemical_potentials_from_elements_at_0_K_eV": {"F": -1.09}, "in_equilibrium_with": ["F₂ gas at 1000 K and 1 bar"]}, "opposite_growth": {"chemical_potentials_from_elements_at_0_K_eV": {"F": -6.37}, "in_equilibrium_with": ["elemental Ca"], "adds_to_formation_energy_eV": 5.28}, "unpaired_electrons": {"+1": 0, "0": 1, "-1": 0}, "capture_of_a_carrier": {"charge_before": 0, "captures": "electron", "zero_phonon_line_eV": 7.42, "relaxation_energy_eV": 2.17, "mean_phonon_energy_meV": 46, "huang_rhys_factor": null, "classical_barrier_to_nonradiative_capture_eV": null, "emission_peak_if_radiative_eV": 5.25, "emission_width_at_300_K_eV": 0.88}}, "ground_state": {"method": "r²SCAN", "program": "our DFT code", "energy_above_hull_meV_per_atom": 0, "magnetic_order": "none"}, "notes_on_the_results": {"notes": ["Aligned by the mean electrostatic potential, HSE06's valence-band top lies 1.03 eV below r²SCAN's, and its conduction-band bottom 0.38 eV above r²SCAN's, whose gap is 8.03 eV with the supercell's settings. Unless it is said below, a deep level stays put while those edges move, so its depth changes by that edge's shift.", "The formation energies and levels are from single points in our DFT code with r²SCAN, at the same k-point, on the structures that VASP relaxed: the perfect cell's and the defect's at charges of +1, 0 and −1. The elements' energies are our DFT code's too, as the chemical potentials are. The structures, the spins, the orbitals that decide which states count, the changes in the larger supercell and the relaxation that follows a capture are VASP's. So are r²SCAN's own gap and band edges above, and the energy by which the perfect crystal traps a carrier, which therefore compares only roughly with the energies here.", "With r²SCAN, VASP also relaxed the states that are stable or nearly so in a larger supercell, of 117 atoms whose images lie 12.8 Å apart, and corrected them likewise. That changed their energies by −0.01 eV at +1, +0.01 eV at 0 and +0.01 eV at −1. The results include those changes, while the structures, the relaxation that follows a capture and any other state's energy are the first cell's. Counting from the valence-band top, the first cell alone gave (+1/0) at 0.87 eV; (0/−1) at 2.03 eV.", "At a charge of −1, it has 8 F at 2.51 Å and 6 Ca at 2.56 to 2.60 Å. At a charge of 0, with one unpaired electron and 60% of the atoms' spin on one F, it has 8 F at 2.24 to 2.48 Å and 6 Ca at 2.70 to 2.73 Å. At a charge of +1, it has 2 F at 1.69 to 1.95 Å, and one F atom has moved 0.8 Å away from it.", "From its element at 0 K, whatever else that would form, it costs 1.09 eV less.", "At a charge of 0 the defect can capture an electron from the conduction-band bottom, which frees 7.42 eV. The atoms then move, by 2.9 amu^½ Å in mass-weighted distance, and give 2.17 eV to phonons, so the emission peaks at 5.25 eV. Of that relaxation, 0.72 eV is the correction for the cell's size, mostly for the ions' polarisation beyond it. The motion and its forces are only those within the cell. By the forces that set off that motion, the phonons' mean energy is 46 meV. That makes the band 0.74 eV wide at half its height in the cold, and 0.88 eV at 300 K. The classical barrier to capture and the Huang–Rhys factor are too sensitive to the small forces that were left on the initial structure to be given. Any error in HSE06's gap passes into these energies. Stiff modes rule the phonons' mean energy, so a Huang–Rhys factor made from it would be a lower bound. In our tests in GaN, this method's emission peaks were 0.15 to 0.9 eV too low.", "F₂ is taken as no richer than at 1000 K and 1 bar, and all else is at 0 K. With the Fermi level less than 5.44 eV below the conduction-band bottom its energy is below zero, so it would form until it had pushed the Fermi level back.", "The level (+1/0) lies inside r²SCAN's own valence band, and would leave the gap if it moved with that edge to HSE06's. By this method, the last hole at a charge of +1 is bound hardly more deeply, if at all, than one that traps itself in the perfect crystal, which gains 1.76 eV with its self-interaction avoided. So it may belong or pass to the host, and that charge may not be stable. Each charge's spin was chosen in PBEsol, at a k-point that splits degenerate levels, so a higher one may be the true one. Only the nearest neighbours are listed, so longer bonds may be left out. HSE06 often makes so wide a gap too narrow, by a few tenths of an eV or, in the widest, by over 2 eV, so levels may lie further from one edge or both than is given, and one just inside the true gap may be missed. The edges' error also passes into the formation energies of charged states, and of those with a shallow or localised carrier.", "The remaining notes are on the crystal's structure and ground state.", "Only estimates put some other structures of this formula higher, so one may still be lower. They rest partly on a stored DFT result in our DFT code's r²SCAN+rVV10, shifted by a fit to the scale of our DFT code's r²SCAN, and partly on a structure that a learned potential relaxed, and DFT didn't."]}, "run_times": {"this_property": ["Our DFT code, r²SCAN single point, 5 runs: from 3 s (3 atoms, 6×6×6 k-mesh) to 74 s (61 atoms, 1 k-point, spin-polarised) on 4 vCPUs, summing to 3.1 min.", "Our DFT code, HSE06 single point with band energies (3 atoms, 5×5×5 k-mesh, bands at 3 k-points): 5 s on 16 vCPUs (AMD EPYC).", "Our DFT code, r²SCAN single point with band energies (3 atoms, 432 k-points, bands at 4 k-points): 3 s on 4 vCPUs (AMD EPYC).", "Our DFT code, r²SCAN DFPT Γ-point phonons, permittivity and Born charges with their ground state (3 atoms, 6×6×6 k-mesh, 6×6×6 k-mesh for the density and further k-points of its own for the field's response): 6 s on 4 vCPUs (AMD EPYC).", "pydefect, finite-size charge corrections, 12 runs: 2 to 4 s each on 4 vCPUs (Intel Xeon), summing to 27 s.", "Its runs, timed or not, include those on the perfect crystal, and any on an element, but not those behind its hull of competing phases."]}}